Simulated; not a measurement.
{"formula": "Bi2CdS4", "space_group": "C2/m", "property": "relaxed structure and ground state", "method": {"name": "BEEF-vdW", "program": "VASP 6.6.1", "in_general": "The crystal is relaxed with density functional theory in VASP, a plane-wave PAW code, using BEEF-vdW, a nonlocal van der Waals functional that was trained on molecules, solids and surfaces, with spin. DFT starts from a learned potential's guess (PET-MAD or PET-OMat) where that lies near the starting structure, and from the starting structure too where the guess goes far. A few collinear magnetic orders are tried wherever a moment survives, and the relaxation keeps the starting symmetry unless such an order lowers it. All this is at 0 K, for perfectly ordered crystals, without zero-point energy, spin–orbit coupling or a Hubbard U. VASP gives the energies, forces and stresses, and our own optimiser moves the atoms and the cell, with the stress corrected for the finite cutoff.", "caveats": ["Spin–orbit coupling, which is left out, may narrow or close this gap. In our tests on 266 insulators with bismuth, pooled over methods from PBE and r²SCAN to hybrids and G₀W₀, it took 0.45 eV off the gap in the median, and up to 1.7."]}, "values": {"volume_Å3_per_atom": 26.36, "density_g_per_cm3": 5.93, "formation_energy_eV_per_atom": -0.456, "band_gap_eV": 1.57, "least_direct_gap_eV": 1.67, "magnetic_order": "none"}, "structure": {"cell": {"a": 13.405, "b": 4.056, "c": 15.11, "beta": 116.06}, "sites": [["Bi", "4i", 0.2206, 0, 0.3705], ["Bi", "4i", 0.3502, 0, 0.1357], ["Cd", "2a", 0, 0, 0], ["Cd", "2c", 0, 0, 0.5], ["S", "4i", 0.0029, 0, 0.1728], ["S", "4i", 0.1731, 0, 0.6777], ["S", "4i", 0.334, 0, 0.956], ["S", "4i", 0.3879, 0, 0.5522]], "relaxed_in": "BEEF-vdW", "starting_structure": "a calculated one from the Open Quantum Materials Database", "before_relaxation": {"space_group": "C2/m", "cell": {"a": 13.383, "b": 4.022, "c": 14.665, "beta": 116.51}, "sites": [["Bi", "4i", 0.2178, 0, 0.3686], ["Bi", "4i", 0.3482, 0, 0.1395], ["Cd", "2a", 0, 0, 0], ["Cd", "2c", 0, 0, 0.5], ["S", "4i", 0.0026, 0, 0.1753], ["S", "4i", 0.1722, 0, 0.6798], ["S", "4i", 0.332, 0, 0.9537], ["S", "4i", 0.389, 0, 0.5576]]}}, "notes_on_the_results": {"notes": ["Relaxed Bi₂CdS₄: space group C2/m, 14 atoms in the primitive cell, 26.36 Å³ per atom, 5.93 g/cm³", "Neighbours: Bi1 has 6 S at 2.67 to 3.13 Å [BiS₆ octahedron, uneven bonds, angles 85 to 97°]. Bi2 has 5 S (1 at 2.63, 2 at 2.76 and 2 at 3.02 Å) [2 more S at 3.60 Å]. Cd1 and Cd2 have 6 S at 2.59 to 2.86 Å [CdS₆ octahedron, uneven bonds, angles 84 to 96°]. S1 has 1 Cd at 2.59 Å and 3 Bi (2 at 2.76 and 1 at 3.13 Å). S2 has 1 Cd at 2.67 Å and 2 Bi at 2.76 Å. S3 and S4 have 3 Bi (1 at 2.63 to 2.67 and 2 at 3.01 to 3.02 Å) and 2 Cd at 2.83 to 2.86 Å. The shortest Bi–Cd distance is 3.94 Å.", "The strongest bonds, judged by their lengths, form layers, and the shortest contact between those is Bi–S at 3.13 Å.", "Formation energy: −0.456 eV per atom, from rhombohedral Bi (space group R-3m), hcp Cd (space group P6_3/mmc) and orthorhombic S₈ (space group Fddd).", "Magnetism: no moments survive from a start with parallel spins.", "Band gap (BEEF-vdW): 1.57 eV, indirect, from a point near k = (0, 0.2, 0) to a point near k = (0.67, 0, 0). The least direct gap is 1.67 eV, at a point near k = (0.67, 0, 0). Spin–orbit coupling, which is left out, may narrow or close this gap. In our tests on 266 insulators with bismuth, pooled over methods from PBE and r²SCAN to hybrids and G₀W₀, it took 0.45 eV off the gap in the median, and up to 1.7. Here k is in the reciprocal axes of the conventional cell."]}, "run_times": {"this_calculation": ["The learned potential PET-MAD, first guess at the structure, which DFT may not use (14 atoms): 14 s on 4 vCPUs (AMD EPYC).", "VASP, BEEF-vdW single point (14 atoms, 25 k-points, spin-polarised, light settings): 2.5 min on 16 vCPUs (AMD EPYC).", "The learned potential PET-OMat, finite-difference Hessian to precondition DFT's relaxation, 2 runs (14 atoms): 11 to 14 s each on 4 vCPUs (Intel Xeon).", "VASP, BEEF-vdW relaxation, 2 runs (14 atoms): 5.4 min (25 k-points, 4 steps) and 7.4 min (64 k-points, 3 steps) on 16 vCPUs (Intel Xeon).", "VASP, BEEF-vdW single point with band energies (14 atoms, 36 k-points, bands at 94 k-points): 5.5 min on 16 vCPUs (Intel Xeon).", "Together these used 5.6 vCPU-hours."]}}